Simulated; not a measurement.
{"material": "amorphous SiO₂/largely crystalline HfO₂ with an oxide layer of La, at 10.9×10¹⁴ cations/cm²", "family": "thinner and thicker dipole layers between amorphous silica and largely crystalline hafnia", "design": {"dopant": "La", "codopant": null, "share": 50, "cations": 12}, "added_cations_1e14_per_cm2": {"La": 10.88}, "method": "Learned potentials made this structure. NEP89 quenched the two films, and PET-MAD relaxed them, and then, with every mass set to 25 u, melted the middle of the stack at 5000 K, held it at 3200 K for 4.5 ps, cooled it to 1400 K in 9 ps and then to 100 K, and relaxed it. r²SCAN at 500 eV (PAW, Γ point, dipole correction) then relaxed it for up to 12 steps, towards 0.12 eV/Å. Atoms tagged 0 stayed where the potentials put them, and those tagged 2 moved as one body. The undoped stacks' and crystalline oxides' values were calculated beforehand in the DFT code, with the same PAW files. A threshold shift is the vacuum step of a blank, which is the same stack with a layer of HfO₂, less this stack's. The blank's layer has as many cations as this one. What HSE06 adds to the blank is taken from a blank with eight. No cell was tested for whether bonds still join the silica to the hafnia.", "check_against_measurements": "At this dose the method failed its check. With La, Al and Y, mean shifts from the blank were 0.37 V off, where predicting no shift gives 0.29, though the three came out in the measured order. From the stack with no layer, which wasn't the check's zero, they were 0.20 V off. The measured values were interpolated or scaled from other doses, and the other elements and quantities are unchecked at this one. Measured with La alone, in other stacks: −55 mV for each 10¹⁴/cm² (Suarez-Segovia et al., IEEE Electron Device Letters), and −0.35 V from a cap of unknown dose (Sato et al., VLSI Symposium 2008).", "limits": "There is no silicon channel, gate metal or fixed charge, and the layer was put at the interface by hand. The potentials have no explicit long-range electrostatics. PET-MAD's energies favour large dipoles more than r²SCAN's do, so it probably exaggerates differences between layers. The slab's free faces can set its gap. The melt's height is fixed by an assumed volume for each oxide, which the added thickness mostly repeats.", "note": "This is one small glass. Its step scatters from glass to glass by 0.6 to 1.2 V, depending on the layer, so only the mean of many is a prediction. A state's shares are as the DFT code divides it among the atoms, and another division would give other shares.", "zero_of_the_shifts": "The blank only adds HfO₂ to HfO₂, which should shift nothing, yet its vacuum step lies 0.41 ± 0.05 V from that of the stack with no layer, for an unknown cause. So the zero of these shifts is unsure by about that much, and those from the blank were mostly more negative than the measured ones.", "threshold_shift_of_all_cells_V": {"mean": -0.911, "standard_error": 0.063, "cells": 128, "mean_from_the_stack_with_no_layer": -0.501}, "r2SCAN": {"vacuum_step_hafnia_less_silica_eV": -0.501, "slab_gap_eV": 3.999, "highest_filled_state_shares": {"O": 0.95, "Si": 0.0, "Hf": 0.05, "La": 0.0}, "lowest_empty_state_shares": {"O": 0.4, "Si": 0.04, "Hf": 0.01, "La": 0.55}, "threshold_shift_V": -1.429, "largest_force_left_eV_per_angstrom": 0.523, "dopants": {"La": {"effective_coordination_number": 5.8, "oxygen_bond_angstrom": 2.455, "share_of_its_oxygens_on_Si": 0.45, "share_of_its_oxygens_on_Hf": 0.63}}, "Si_O_Si_bridges": 39, "oxygens_on_one_Si": 18, "O_O_bonds": 0}, "structure_from_the_learned_potentials": {"cell_angstrom": [10.5, 10.5, 31.0], "elements": "O O O Si O Si O Si O O O Si Si O Si O Si O O Si O O O Si Si O O O Si Si O Si O Si O Si O Si O Si O O Si O Si O O O O Si O O O O O O O O O O Si O Si O Si O O O O O Si O O O O O Hf O Hf Hf Hf Hf O O O O Hf O O Hf O O Hf O O Hf O O Hf O O O Hf O O O O Hf O Hf Hf O O O Hf O Hf O Hf O Hf O O Hf O O O O O O O O O O Hf Hf O Hf O Hf O O Hf O O La O La La O La O La La O La O O O La O La O O O O La La O O O O La O", "tags": "000101100101110000010110110111000110101010011011010010101100001101010001111121112211212122222212221121112121221222111212111222212112112122122112111111111111111111111111111111", "positions_angstrom": [[5.747, 2.725, 7.661], [1.735, 3.892, 5.693], [0.318, 4.396, 7.839], [6.258, 3.079, 9.163], [6.294, 5.914, 7.522], [7.547, 7.765, 16.348], [2.489, 4.576, 9.415], [0.259, 4.372, 6.212], [9.318, 0.576, 5.431], [10.251, 2.508, 12.56], [5.131, 6.697, 5.426], [7.659, 5.586, 11.668], [0.923, 4.95, 9.257], [1.866, 0.501, 11.451], [8.843, 1.992, 6.091], [10.344, 5.91, 5.809], [7.461, 5.685, 8.624], [9.013, 8.357, 6.071], [1.593, 8.544, 7.795], [5.623, 8.953, 11.83], [6.5, 4.325, 5.47], [5.338, 9.022, 10.181], [3.179, 3.154, 11.615], [5.953, 2.95, 6.072], [1.405, 8.072, 9.329], [5.324, 7.508, 12.475], [3.918, 0.04, 8.658], [0.149, 4.281, 10.491], [10.21, 4.056, 12.059], [4.155, 8.881, 9.07], [9.634, 3.344, 5.601], [9.035, 6.769, 6.273], [1.346, 0.962, 8.464], [3.578, 4.311, 10.58], [10.156, 4.569, 15.993], [6.416, 5.857, 5.892], [0.455, 9.009, 10.231], [2.049, 9.017, 6.312], [6.581, 1.852, 10.154], [10.226, 0.905, 8.494], [7.288, 6.199, 10.157], [4.352, 7.884, 7.764], [3.193, 3.701, 6.421], [0.84, 6.574, 9.35], [4.857, 5.978, 12.63], [0.735, 9.336, 5.455], [2.909, 8.287, 9.916], [6.263, 5.123, 12.439], [9.304, 1.963, 7.66], [9.424, 3.157, 16.17], [8.743, 6.346, 7.846], [9.842, 10.011, 7.768], [0.53, 4.959, 13.102], [4.4, 3.028, 5.508], [7.096, 9.53, 12.159], [3.531, 5.275, 6.902], [4.956, 3.805, 9.847], [3.882, 5.699, 11.357], [7.236, 1.981, 5.756], [2.794, 10.474, 6.42], [9.833, 9.723, 6.167], [7.792, 6.409, 5.318], [0.427, 10.446, 11.012], [7.817, 3.084, 15.916], [3.943, 6.858, 6.528], [9.918, 0.915, 10.074], [7.516, 4.09, 8.94], [8.524, 6.708, 12.345], [2.828, 7.73, 5.715], [3.059, 2.506, 7.543], [2.815, 0.906, 7.773], [9.984, 10.33, 12.31], [9.423, 2.806, 17.799], [7.797, 0.013, 20.737], [5.781, 3.147, 21.846], [2.233, 8.24, 21.964], [0.395, 5.803, 25.252], [5.344, 5.728, 21.053], [2.719, 4.774, 18.818], [5.963, 9.6, 20.406], [2.146, 8.467, 24.147], [7.394, 5.804, 25.252], [7.202, 7.933, 14.794], [0.205, 1.589, 20.3], [7.396, 7.056, 23.668], [0.365, 7.77, 19.435], [9.144, 8.467, 24.15], [0.43, 9.797, 14.833], [7.393, 4.332, 23.864], [5.642, 3.216, 24.154], [0.394, 9.582, 23.864], [9.143, 4.656, 25.679], [7.396, 0.551, 25.258], [7.392, 1.805, 23.676], [3.022, 2.815, 14.651], [0.394, 0.55, 25.258], [5.649, 9.904, 25.679], [2.144, 4.654, 25.682], [7.253, 2.082, 17.705], [2.493, 2.89, 17.553], [7.397, 9.585, 23.861], [10.053, 5.422, 21.054], [0.25, 3.403, 21.251], [8.115, 0.314, 17.648], [5.639, 1.848, 25.63], [5.257, 0.477, 19.052], [2.143, 7.096, 25.62], [0.603, 7.14, 21.353], [5.644, 7.099, 25.622], [3.893, 5.803, 25.25], [5.687, 3.996, 19.877], [3.891, 4.33, 23.862], [9.142, 9.902, 25.682], [9.146, 1.846, 25.63], [9.543, 10.436, 16.084], [9.38, 8.109, 21.826], [4.122, 1.497, 17.734], [2.142, 1.844, 25.633], [7.285, 1.762, 21.59], [5.642, 4.658, 25.676], [3.973, 7.123, 21.416], [1.726, 5.806, 17.388], [2.575, 0.701, 19.091], [2.142, 3.213, 24.157], [0.394, 7.055, 23.667], [3.895, 7.056, 23.667], [2.147, 9.901, 25.677], [5.582, 8.311, 22.004], [9.147, 7.097, 25.624], [7.273, 8.052, 19.735], [4.596, 5.519, 18.451], [0.394, 1.803, 23.675], [0.377, 0.026, 17.764], [8.938, 3.015, 22.043], [9.142, 3.215, 24.156], [6.114, 6.834, 18.54], [3.891, 1.804, 23.675], [5.647, 8.467, 24.148], [2.022, 3.188, 22.058], [3.896, 0.551, 25.257], [3.899, 9.583, 23.864], [2.434, 6.046, 20.449], [0.915, 1.882, 18.484], [0.394, 4.33, 23.865], [5.691, 1.384, 16.248], [7.725, 6.325, 21.505], [7.256, 2.59, 19.713], [5.825, 10.045, 14.888], [1.918, 4.759, 14.947], [4.202, 5.478, 14.014], [1.355, 1.177, 13.77], [3.538, 10.317, 16.689], [2.52, 9.086, 18.153], [9.929, 5.644, 18.163], [5.936, 1.824, 13.155], [9.076, 8.493, 13.442], [0.834, 3.916, 19.321], [7.626, 6.323, 17.098], [5.505, 3.124, 17.923], [4.351, 1.29, 11.24], [5.564, 0.526, 21.753], [9.293, 9.542, 19.43], [4.469, 8.175, 19.621], [8.126, 0.069, 14.64], [6.191, 8.354, 17.101], [4.58, 9.932, 12.629], [5.391, 3.314, 14.696], [8.067, 1.423, 12.126], [9.017, 8.454, 16.643], [10.272, 1.913, 15.539], [7.27, 5.323, 19.38], [8.531, 4.19, 11.845], [3.518, 1.505, 21.336], [3.782, 3.265, 19.858]]}, "structure_after_r2SCAN": {"cell_angstrom": [10.5, 10.5, 31.0], "elements": "O O O Si O Si O Si O O O Si Si O Si O Si O O Si O O O Si Si O O O Si Si O Si O Si O Si O Si O Si O O Si O Si O O O O Si O O O O O O O O O O Si O Si O Si O O O O O Si O O O O O Hf O Hf Hf Hf Hf O O O O Hf O O Hf O O Hf O O Hf O O Hf O O O Hf O O O O Hf O Hf Hf O O O Hf O Hf O Hf O Hf O O Hf O O O O O O O O O O Hf Hf O Hf O Hf O O Hf O O La O La La O La O La La O La O O O La O La O O O O La La O O O O La O", "tags": "000101100101110000010110110111000110101010011011010010101100001101010001111121112211212122222212221121112121221222111212111222212112112122122112111111111111111111111111111111", "positions_angstrom": [[5.747, 2.725, 7.661], [1.735, 3.892, 5.693], [0.318, 4.396, 7.839], [6.23, 3.121, 9.147], [6.294, 5.914, 7.522], [6.851, 8.362, 15.944], [2.391, 4.444, 9.444], [0.259, 4.372, 6.212], [9.318, 0.576, 5.431], [10.155, 2.655, 12.507], [5.131, 6.697, 5.426], [7.518, 5.723, 11.675], [0.876, 4.978, 9.263], [1.85, 0.683, 11.516], [8.843, 1.992, 6.091], [10.344, 5.91, 5.809], [7.461, 5.685, 8.624], [9.013, 8.357, 6.071], [1.593, 8.544, 7.795], [5.748, 9.107, 11.546], [6.5, 4.325, 5.47], [5.521, 9.044, 9.914], [3.35, 3.475, 11.791], [5.953, 2.95, 6.072], [1.463, 8.12, 9.357], [5.429, 7.666, 12.145], [3.918, 0.04, 8.658], [-0.026, 4.398, 10.448], [10.059, 4.194, 12.023], [4.202, 8.906, 9.02], [9.634, 3.344, 5.601], [9.035, 6.769, 6.273], [1.346, 0.962, 8.464], [3.585, 4.46, 10.537], [9.5, 5.177, 15.741], [6.416, 5.857, 5.892], [0.547, 9.078, 10.28], [2.049, 9.017, 6.312], [6.51, 1.871, 10.094], [10.226, 0.905, 8.494], [7.265, 6.258, 10.123], [4.352, 7.884, 7.764], [3.193, 3.701, 6.421], [0.926, 6.606, 9.361], [4.702, 6.284, 12.364], [0.735, 9.336, 5.455], [2.972, 8.367, 9.916], [6.052, 5.273, 12.326], [9.304, 1.963, 7.66], [8.789, 3.746, 15.926], [8.743, 6.346, 7.846], [9.842, 10.011, 7.768], [0.337, 5.186, 13.01], [4.4, 3.028, 5.508], [7.203, 9.71, 11.841], [3.531, 5.275, 6.902], [4.913, 3.872, 9.765], [3.859, 5.982, 11.003], [7.236, 1.981, 5.756], [2.794, 10.474, 6.42], [9.833, 9.723, 6.167], [7.792, 6.409, 5.318], [0.456, 10.518, 11.071], [7.25, 3.542, 15.467], [3.943, 6.858, 6.528], [9.932, 0.924, 10.08], [7.516, 4.09, 8.94], [8.321, 6.835, 12.441], [2.828, 7.73, 5.715], [3.059, 2.506, 7.543], [2.815, 0.906, 7.773], [10.056, 10.388, 12.395], [8.634, 3.438, 17.547], [6.907, 1.038, 20.281], [4.994, 4.297, 21.316], [1.377, 9.312, 21.405], [-0.46, 6.897, 24.692], [4.515, 6.849, 20.355], [1.89, 5.777, 18.426], [5.134, 10.623, 19.732], [1.292, 9.561, 23.588], [6.539, 6.898, 24.692], [6.631, 8.507, 14.373], [-0.231, 2.502, 19.908], [6.541, 8.15, 23.109], [-0.525, 8.603, 18.945], [8.29, 9.561, 23.591], [0.138, 10.176, 15.194], [6.538, 5.426, 23.305], [4.787, 4.31, 23.594], [-0.461, 10.676, 23.305], [8.288, 5.75, 25.12], [6.541, 1.645, 24.698], [6.538, 2.899, 23.117], [2.8, 3.146, 14.824], [-0.46, 1.644, 24.699], [4.794, 10.998, 25.12], [1.29, 5.748, 25.122], [6.371, 2.612, 17.328], [1.663, 3.963, 17.035], [6.542, 10.679, 23.301], [9.233, 6.37, 20.548], [-0.578, 4.361, 20.744], [7.454, 0.901, 17.252], [4.785, 2.942, 25.071], [4.762, 1.386, 18.172], [1.288, 8.19, 25.06], [-0.177, 8.052, 20.856], [4.79, 8.193, 25.062], [3.038, 6.897, 24.69], [4.844, 4.911, 19.256], [3.036, 5.424, 23.302], [8.288, 10.996, 25.123], [8.291, 2.94, 25.071], [8.929, 11.023, 15.912], [8.579, 9.107, 21.319], [3.306, 2.408, 16.83], [1.287, 2.938, 25.073], [6.352, 2.802, 21.066], [4.787, 5.752, 25.116], [3.16, 8.23, 20.861], [1.021, 6.82, 16.922], [1.975, 1.683, 18.283], [1.288, 4.307, 23.597], [-0.461, 8.149, 23.107], [3.04, 8.15, 23.107], [1.292, 10.995, 25.118], [4.687, 9.449, 21.451], [8.292, 8.191, 25.064], [6.461, 9.001, 19.285], [3.79, 6.379, 17.904], [-0.461, 2.897, 23.115], [-0.351, 0.801, 17.627], [8.083, 4.007, 21.47], [8.288, 4.31, 23.596], [5.275, 7.733, 18.168], [3.037, 2.898, 23.115], [4.792, 9.561, 23.588], [1.2, 4.312, 21.53], [3.042, 1.645, 24.698], [3.044, 10.677, 23.304], [1.595, 7.056, 20.007], [0.19, 2.81, 17.979], [-0.46, 5.424, 23.305], [5.129, 2.003, 15.718], [6.905, 7.228, 21.02], [6.36, 3.509, 19.178], [5.362, 10.61, 14.514], [1.5, 5.196, 14.953], [3.887, 5.937, 13.696], [1.201, 1.404, 13.901], [2.77, 11.089, 15.828], [1.516, 9.878, 17.31], [9.066, 6.594, 17.704], [5.657, 1.969, 12.893], [8.789, 8.717, 13.452], [0.015, 4.85, 18.826], [6.808, 6.954, 16.697], [4.709, 3.932, 17.26], [4.225, 1.465, 11.091], [4.571, 1.646, 20.945], [8.626, 10.529, 19.333], [3.654, 9.169, 19.018], [7.862, 0.564, 14.241], [5.529, 9.098, 16.602], [4.598, 10.029, 12.248], [5.082, 3.806, 14.211], [7.988, 1.568, 12.038], [8.38, 8.947, 16.222], [9.831, 2.504, 15.506], [6.476, 6.223, 18.962], [8.377, 4.326, 11.861], [2.448, 2.46, 20.771], [2.931, 4.263, 19.389]]}, "run_times": ["melt and quench of 2 cells with the learned potential PET-MAD, 64 runs (174 atoms): 2,395 to 6,739 s each on 4 vCPUs (AMD EPYC, Intel Xeon).", "r²SCAN relaxation, 128 runs (174 atoms): 139 to 1,175 s each on 16 vCPUs (AMD EPYC, Intel Xeon).", "HSE06 single point, 4 runs (174 atoms): 492 to 1,382 s each on 16 vCPUs (AMD EPYC, Intel Xeon)."]}